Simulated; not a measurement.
{"formula": "BaBeNpN3", "space_group": "P-1", "property": "magnetic ground state among collinear orders", "method": {"name": "r²SCAN", "program": "dft", "known_error": "On compounds of Ce, Yb and the actinides in our tests, it told rightly whether a magnet has a net moment or is an antiferromagnet in 29 of 41, and gave moments to 30 of 43 that have no magnetic order."}, "notes": ["The moments are spins alone, and a site's is that within a sphere whose radius is about 0.4 of its atom's shortest bond.", "A label such as N3 counts that element's sites, in the structure's order.", "The values with spin–orbit coupling rest on a further run, with no atom moved and the spins started along c. All the others leave it out. A small change in an actinide's spin doesn't show that the coupling matters little.", "A partly filled 5f shell has several states in r²SCAN, and a calculation can end in one that is up to 0.1 eV per atom above the lowest, with another gap and another ranking of the magnetic orders. An order of the 5f electrons can distort a crystal far more here than it really does: in our tests it strained a cubic one by 3.5%.", "The moments on neptunium are the spins alone, without the orbital moment, which opposes the spin and is usually as large or larger. The real moments on neptunium, and their order, may be quite different, or they may vanish.", "r²SCAN puts the filled 5f levels of neptunium too high and the empty ones too low, so the real gap may be much wider than r²SCAN's.", "With spin–orbit coupling a gap in r²SCAN is usually too narrow, so it needn't be nearer the real one than the gap without."], "caution": "Some of these results are doubtful; see the notes after them.", "structure": {"cell": {"a": 3.599, "b": 7.328, "c": 7.66, "alpha": 70.93, "beta": 88.38, "gamma": 88.32}, "sites": [["Ba", "2i", 0.2138, 0.2445, 0.2953], ["Be", "2i", 0.3049, 0.6121, 0.4445], ["Np", "2i", 0.2539, 0.1629, 0.8201], ["N", "2i", 0.2395, 0.8452, 0.3713], ["N", "2i", 0.2565, 0.8699, 0.9544], ["N", "2i", 0.3017, 0.4596, 0.6601]], "relaxed_in": "r²SCAN", "starting_structure": "a calculated one from the Alexandria database"}, "values": {"magnetic_order": "ferromagnetic", "kind_of_order_is_decided_in_this_method": false, "net_moment_μB_per_formula_unit": 2.0, "magnetisation_T": 0.24, "site_moments_μB": {"Np": 1.81, "N3": -0.07, "N1": -0.04, "N2": -0.14}, "with_spin_orbit": {"sizes_of_spin_moments_μB": {"Np": 1.65}, "net_spin_moment_μB_per_formula_unit": 1.86}, "without_it_on_the_same_k_points": {"sizes_of_spin_moments_μB": {"Np": 1.81}, "net_spin_moment_μB_per_formula_unit": 2.0}, "list_of_orders_from_another_structure_or_filling": [{"order": "spins opposed in half of the Np–Np pairs at 3.50 Å, half at 5.98 Å, half at 6.37 Å and none at 7.32 Å", "energy_meV_per_magnetic_atom": -39}, {"order": "spins opposed in half of the Np–Np pairs at 3.50 Å, half at 5.98 Å, half at 6.37 Å and all at 7.32 Å", "energy_meV_per_magnetic_atom": -39}, {"order": "spins opposed in all of the Np–Np pairs at 3.50 Å, all at 5.98 Å, all at 6.37 Å and none at 7.32 Å", "energy_meV_per_magnetic_atom": -23}, {"order": "parallel spins", "energy_meV_per_magnetic_atom": 0}]}, "ground_state": {"method": "r²SCAN", "program": "dft", "energy_above_hull_meV_per_atom": 28}, "notes_on_the_results": {"notes": ["By their coarse meshes of k-points, the list's energies can be several meV off.", "The runs in the list of orders had another structure, spin state or filling of the orbitals than the ground state, so their energies don't measure the coupling of its spins.", "The crystal's relaxation began in space group P2_1/m with 12 atoms in the primitive cell, and didn't keep that symmetry.", "The magnetic order is undecided, since an order that lay near or below parallel spins in rougher runs has no final run on this structure. The values are for the lowest that has one.", "This is the lowest state found from 19 collinear starts. The list's distances and energies, per Np, are from rougher runs with fewer k-points, on one structure from earlier in the search, far from the final one. With the two compared states relaxed and with the full k-points, the best other state (spins opposed in half of the pairs at 3.50 Å, half at 5.98 Å, half at 6.37 Å and all at 7.32 Å) lies 13.6 meV per Np higher. The list leaves out further states, from +0.9 up.", "Parallel spins gain 42 meV per Np by a distortion that changes the crystal's symmetry, to which an opposed order led. Much of that gain may come from another filling of the f orbitals, and not from the atoms' moves.", "Another order, which lay 0.9 meV per Np above parallel spins in the rougher runs, has no final run on this state's structure. So their lead may be smaller."]}}